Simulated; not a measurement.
{"guest": "S", "face": "Al₃Ta(110)", "about": "S in place of Ta, from the face inwards. That bears on whether it gathers at the face of a growing film of Al3Ta, or is buried in it. The face was cut from the crystal with a = 3.85, c = 8.55 Å, with Al outermost.", "method": "Plane-wave PAW DFT in VASP 6.6.1, with its usual datasets at 450 eV. rev-vdW-DF2 made the structures, from the proposals of the learned potential PET-MAD. RPBE, BEEF-vdW and r²SCAN+rVV10 are single points on those, with all lengths scaled to each one's own lattice. The face is an ideal one, in a small cell with no other defect, and energies are electronic unless they say otherwise. The slab is Al42Ta12, 10.8 Å thick with its lowest 18 atoms held, in a cell of 0.70 nm² by 24.4 Å. Its k-mesh is 3×3 for structures and 4×4 shifted for energies, which are extrapolated from a Gaussian smearing of 0.2 eV, and have a dipole correction. The slab's runs have no spin, and each state was tested for a magnet from one start in rev-vdW-DF2. Against rev-vdW-DF2's, lengths are +0.9% in RPBE, +0.2% in BEEF-vdW, -0.5% in r²SCAN+rVV10. The guest is counted from H2S less H2, in the gas, and the atom that it replaces from solid Ta, which needn't be in equilibrium with this compound.", "search": "One Ta atom was replaced in each of 2 of its planes. At each site, PET-MAD relaxed 32 starts up to 1.5 Å off the site, and DFT the lowest one or two that stayed within 2.4 Å of it and left the other atoms on theirs. Any structure in which whole planes of the film had slid was set aside, even if lower, since these values are for the unfaulted film. The guest may be lower between the atoms, on top of the face, or where a neighbour has filled the site, none of which is sought here, and nor is any barrier.", "known_errors": ["Our check against measurements, mostly quoted ones, had only lone atoms in pure metals, with no halogen and only two on a lattice site. It added the interstitials' zero-point energies. For the deepest H's energy against the enthalpy of solution in the bulk, in 14 cases (H), rev-vdW-DF2 was off by a mean 0.11 eV (24% of their mean size), and by 21% in the changes between them, which met our mark. The first figure is 42% in RPBE, 52% in BEEF-vdW and 23% in r²SCAN+rVV10. For the face's state against the deepest, beside the enthalpy of segregation, in 15 cases (C, S, Si and H), rev-vdW-DF2 was off by a mean 0.29 eV (23% of their mean size), and by 56% in the changes between them, which missed our mark. The first figure is 25% in RPBE, 25% in BEEF-vdW and 30% in r²SCAN+rVV10. Those on a lattice site were off by 0.70 eV (50%) and 0.75 eV (79%), against measurements that we had marked beforehand as weak.", "In random samples, the differences between a case's states and tops moved by a mean 0.01 eV (1% of their mean size) and at most 0.10 eV, in 174 cases, with two more k-points each way in rev-vdW-DF2. Lone atoms' formation energies then moved by a mean 0.01 eV (1% of their mean size) and at most 0.14 eV, in 171 cases. The Bader charges' grid wasn't tested.", "Our DFT code, a second code with its own datasets, differed on the energies between states and tops by a mean 0.02 eV (1% of their mean size) and at most 0.14 eV, in 122 cases, and in r²SCAN+rVV10 by a mean 0.02 eV (1% of their mean size) and at most 0.15 eV, in 122 cases. It didn't repeat the formation energies.", "On lattice sites, a larger slab moved those differences in rev-vdW-DF2 by a mean 0.11 eV (13% of their mean size) and at most 0.53 eV, in 18 cases, and the formation energies by a mean 0.09 eV (5% of their mean size) and at most 0.59 eV, in 20 cases.", "Between the atoms, a larger slab moved those differences in rev-vdW-DF2 by a mean 0.08 eV (4% of their mean size) and at most 0.37 eV, in 9 cases, and the formation energies by a mean 0.05 eV (4% of their mean size) and at most 0.20 eV, in 9 cases.", "With three times the starts, on the same potential, 1 of 119 states and 1 of 15 tops were new or over 0.05 eV lower."], "sites": [{"site_under_the_outermost_atoms_Å": 1.3, "the_guest_lies": "beside or over the vacancy, rather than in it", "formation_energy_eV": {"rev-vdW-DF2": 1.32, "RPBE": 2.08, "BEEF-vdW": 1.77, "r²SCAN+rVV10": 2.1, "range": "0.78 eV, 43% of their mean size", "signs": "agree"}, "energy_over_that_at_4.0_Å_eV": {"rev-vdW-DF2": 0.13, "RPBE": 0.25, "BEEF-vdW": 0.14, "r²SCAN+rVV10": 0.23, "range": "0.12 eV, 64% of their mean size", "signs": "agree"}, "in_rev-vdW-DF2": {"move_off_the_site_Å": 1.09, "height_over_the_clean_face's_outermost_atoms_Å": -0.83, "nearest_neighbours_Å": {"Al": [2.51, 2.51, 2.51, 2.52, 2.86, 2.87]}, "bader_charge_e": -1.69, "largest_move_of_a_film_atom_Å": 0.75, "it_and_its_neighbours_Å": "S 0.00 0.00 -0.83; Al -1.16 -1.40 -2.56; Al -1.16 1.40 -2.56; Al -1.72 -1.30 0.46; Al -1.72 1.31 0.46; Al 1.14 -2.61 -1.13; Al 1.14 2.62 -1.13"}}, {"site_under_the_outermost_atoms_Å": 4.0, "the_guest_lies": "beside or over the vacancy, rather than in it", "formation_energy_eV": {"rev-vdW-DF2": 1.19, "RPBE": 1.83, "BEEF-vdW": 1.63, "r²SCAN+rVV10": 1.87, "range": "0.68 eV, 42% of their mean size", "signs": "agree"}, "in_rev-vdW-DF2": {"move_off_the_site_Å": 0.97, "height_over_the_clean_face's_outermost_atoms_Å": -3.87, "nearest_neighbours_Å": {"Al": [2.36, 2.36, 2.41, 2.41, 2.82, 2.82]}, "bader_charge_e": -1.93, "largest_move_of_a_film_atom_Å": 0.19, "it_and_its_neighbours_Å": "S 0.00 0.00 -3.87; Al 1.27 -1.45 -2.50; Al 1.27 1.45 -2.50; Al 1.23 -1.42 -5.39; Al 1.23 1.42 -5.39; Al -0.99 2.64 -3.93; Al -0.99 -2.64 -3.93"}}], "doubts": ["Some of these results are doubtful; see the notes after them."], "notes_on_the_results": {"doubts": ["The state at 1.3 Å isn't the lowest that was found. A structure with the guest over 2.4 Å from the site lies 1.24 eV lower, in rev-vdW-DF2 on the structures' mesh, and such structures weren't sought for themselves."]}, "run_times": ["rev-vdW-DF2 single points on a crystal at several volumes in VASP, 2 runs (1 to 4 atoms): 398 to 444 s each on 16 vCPUs (AMD EPYC).", "RPBE single points on a crystal at several volumes in VASP, 2 runs (1 to 4 atoms): 25 to 73 s each on 16 vCPUs (AMD EPYC).", "BEEF-vdW single points on a crystal at several volumes in VASP, 2 runs (1 to 4 atoms): 386 to 571 s each on 16 vCPUs (AMD EPYC).", "r²SCAN+rVV10 single points on a crystal at several volumes in VASP, 2 runs (1 to 4 atoms): 97 to 232 s each on 16 vCPUs (AMD EPYC).", "a search with the learned potential PET-MAD, 3 runs (54 atoms): 43 to 99 s each on 16 vCPUs (AMD EPYC, Intel Xeon).", "rev-vdW-DF2 relaxation of a slab in VASP, with the learned potential PET-MAD choosing the steps, 5 runs (54 atoms): 358 to 472 s each on 16 vCPUs (AMD EPYC, Intel Xeon).", "rev-vdW-DF2 single point on a slab in VASP, with Bader's charges by critic2, 3 runs (54 atoms): 294 to 369 s each on 16 vCPUs (AMD EPYC, Intel Xeon).", "RPBE, BEEF-vdW and r²SCAN+rVV10 single points on a slab in VASP, 3 runs (54 atoms): 1,100 to 1,650 s each on 16 vCPUs (AMD EPYC, Intel Xeon).", "rev-vdW-DF2 test for spin in VASP, 3 runs (54 atoms): 876 to 2,242 s each on 16 vCPUs (AMD EPYC).", "rev-vdW-DF2 relaxation of a molecule, and its single points in four functionals, in VASP, 2 runs (2 to 3 atoms): 132 to 206 s each on 16 vCPUs (AMD EPYC)."]}